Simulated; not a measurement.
{"formula": "CsTlB2Cl8", "space_group": "R-3", "property": "refractive index and optical absorption", "method": {"name": "r²SCAN+rVV10 by independent particles, moved to HSE06's gap, without excitons, local fields, phonons or spin–orbit coupling", "program": "dft", "known_error": "In our tests on 54 crystals with direct gaps over 1.2 eV, it missed the refractive index measured below the gap by 3% on average, while Abbe numbers were about a quarter too high, and absorption near the edge was often only half the measured."}, "notes": ["If p, d or f levels of Tl form a band edge, spin–orbit coupling mixes them, which can shrink the spread between polarisations.", "The onsets share the error of HSE06's gap. In our tests on ten halides of Tl or Pb, HSE06 without spin–orbit coupling missed the measured gap by 0.3 eV on average, either way.", "In our tests on five halides of Tl or Pb, HSE06's gap with the coupling was 0.4 to 1.0 eV narrower than the measured one.", "Coordinates of k are in the reciprocal axes of the conventional cell.", "The remaining notes are on the crystal's structure and ground state.", "Without spin–orbit coupling, the gap in r²SCAN+rVV10 of a halide of Tl or Pb is typically about 10% too narrow.", "With spin–orbit coupling a gap in r²SCAN+rVV10 is usually too narrow, so it needn't be nearer the real one than the gap without."], "caution": "Some of these results are doubtful; see the notes after them.", "values": {"refractive_index_at_long_wavelengths": 1.73, "electronic_permittivity": 3.0, "refractive_index_at_589_nm": 1.76, "refractive_index_at_589_nm_by_polarisation": {"across c": 1.76, "along c": 1.75}, "birefringence_at_long_wavelengths": 0.007, "birefringence_at_589_nm": 0.008, "abbe_number": 41, "onset_of_direct_absorption_at_1_per_μm_eV": 5.97, "onset_above_band_gap_eV": 0.02, "onset_of_direct_absorption_at_10_per_μm_eV": 6.23, "direct_absorption_at_589_nm_per_μm": 0, "efficiency_of_an_ideal_solar_cell_0.5_μm_thick_by_direct_absorption_percent": 0.0}, "structure": {"cell": {"a": 6.359, "c": 28.023}, "sites": [["Cs", "3a", 0, 0, 0], ["Tl", "3b", 0, 0, 0.5], ["B", "6c", 0, 0, 0.2538], ["Cl", "6c", 0, 0, 0.32], ["Cl", "18f", 0.0276, 0.4376, 0.4354]], "relaxed_in": "r²SCAN+rVV10", "starting_structure": "a calculated one from the Alexandria database"}, "ground_state": {"method": "r²SCAN+rVV10", "program": "dft", "energy_above_hull_meV_per_atom": 8, "magnetic_order": "none"}, "notes_on_the_results": {"notes": ["Every transition is moved up by 0.73 eV, which makes the least direct gap 5.95 eV, as in HSE06. That is also its band gap.", "The transition across r²SCAN+rVV10's least direct gap, at the zone-boundary point k = (0, 0, 1.5), is allowed: its Kane energy 2|p|²/m is 1.18 eV, as a mean over polarisations (0.00 across c and 3.5 along c).", "Some polarisation reaches 1 per μm at 5.95 eV, and at 6.15 eV all of them do, a spread of 0.20 eV. By axis, it is first reached at 6.15 eV across c and 5.95 eV along c.", "Up to 13 eV, the mean ε₂, smoothed by 0.1 eV, has peaks of 2.7 at 6.8 eV, 2.7 at 7.5 eV, 4.9 at 10.4 eV and 4.7 at 11.3 eV.", "Spin–orbit coupling, which is left out, narrows the least direct gap by 0.58 eV, and may move the onsets by as much."]}, "run_times": {"this_property": ["HSE06 single point with band energies (12 atoms, 25 k-points, bands at 4 k-points): 15 s on 16 vCPUs (Intel Xeon).", "r²SCAN+rVV10 single point with independent-particle optics (12 atoms, 49 k-points, 101 bands, k·p interpolation between the k-points): 61 s on 4 vCPUs (Intel Xeon).", "r²SCAN+rVV10 single point with independent-particle optics (12 atoms, 49 k-points, 1 k-point for the optics, 33 empty bands): 29 s on 4 vCPUs (Intel Xeon).", "Together these used 10 vCPU-minutes."]}}